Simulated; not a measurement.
{"formula": "K2CaNpTe4", "space_group": "P2/m", "property": "Bader charges", "method": {"name": "r²SCAN+rVV10, with Bader's analysis of the density", "program": "our DFT code", "known_error": "In our tests on over 100 crystals, our DFT code's and VASP's mean charges of an element differed by 0.01 e in the median, and by about 0.3 e at most, in perchlorates, where our DFT code's match a calculation with all the electrons."}, "notes": ["Sites are numbered by element in the order of the structure's list, and are given only where an element's atoms differ by 0.05 e or more.", "A Bader charge is not an oxidation state: in a salt it's usually smaller, and in an alloy it also counts how the atoms share the space.", "Our own script averages the atoms' charges, and gives any maximum of the density on a bond between two like atoms of a non-metal or metalloid to those atoms.", "The values leave out spin–orbit coupling.", "The remaining notes are on the crystal's structure and ground state.", "A partly filled 5f shell has several states in r²SCAN, and a calculation can end in one that is up to 0.1 eV per atom above the lowest, with another gap and another ranking of the magnetic orders.", "The ground state's moments on neptunium are the spins alone, without the orbital moments that spin–orbit coupling brings. The real moments on neptunium, and their order, may be quite different, or they may vanish.", "With moments on an open 5f shell, the gap in r²SCAN+rVV10 was typically one to two thirds of HSE06's in our tests, both without spin–orbit coupling, which may narrow them.", "With spin–orbit coupling a gap in r²SCAN+rVV10 is usually too narrow, so it needn't be nearer the real one than the gap without.", "r²SCAN+rVV10 can choose the wrong magnetic order, or give one to a crystal that really has none."], "caution": "The crystal's structure or ground state is in some doubt; see the notes after the results.", "values": {"mean_charges_e": {"K": 0.79, "Ca": 1.47, "Np": 1.75, "Te": -1.2}, "charges_of_unlike_sites_e": {"Te1": -1.23, "Te2": -1.17}, "mean_basin_volumes_Å3": {"K": 22.5, "Ca": 14.8, "Np": 22.6, "Te": 51.2}}, "structure": {"cell": {"a": 7.827, "b": 4.556, "c": 8.465, "beta": 107.81}, "sites": [["K", "1a", 0, 0, 0], ["K", "1e", 0.5, 0.5, 0], ["Ca", "1f", 0, 0.5, 0.5], ["Np", "1g", 0.5, 0, 0.5], ["Te", "2m", 0.2502, 0, 0.712], ["Te", "2n", 0.2712, 0.5, 0.2883]], "relaxed_in": "r²SCAN+rVV10", "starting_structure": "a calculated one from the Alexandria database"}, "ground_state": {"method": "r²SCAN+rVV10", "program": "our DFT code", "energy_above_hull_meV_per_atom": 16, "magnetic_order": "antiferromagnetic"}, "notes_on_the_results": {"notes": ["The remaining notes are on the crystal's structure and ground state.", "The ground state's band edges weren't searched for again with spin–orbit coupling, so its gap with that may be too wide."]}, "run_times": {"this_property": ["Our DFT code, r²SCAN+rVV10 single point with Bader charges (32 atoms, 40 k-points, spin-polarised): 19 min on 32 vCPUs (Intel Xeon)."]}}